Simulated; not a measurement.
{"formula": "Ti3Ir2Ga", "space_group": "P4/mmm", "property": "magnetic moments under pressure", "method": {"name": "r²SCAN, from cells of slightly less and more volume with the shape and atoms relaxed, at 0 K", "program": "dft", "known_error": "In our tests of r²SCAN on three strongly magnetic metals, the net moment's fall with pressure was within 12% of the measured one in two of them, but three times too small in YFe₂, and in 29 crystals whose d ln m/d ln V was 1 or more, another meta-GGA found no magnetic order in half, and typically differed by a factor of two in the rest."}, "notes": ["The values leave out spin–orbit coupling.", "The remaining notes are on the crystal's structure and ground state.", "r²SCAN can give a metal moments that are too large, or that the real one lacks, and can choose the wrong order."], "caution": "The crystal's structure or ground state is in some doubt; see the notes after the results.", "structure": {"cell": {"a": 2.897, "c": 10.994}, "sites": [["Ti", "1a", 0, 0, 0], ["Ti", "2g", 0, 0, 0.3171], ["Ir", "2h", 0.5, 0.5, 0.1523], ["Ga", "1d", 0.5, 0.5, 0.5]], "relaxed_in": "r²SCAN", "starting_structure": "a calculated one from the Alexandria database"}, "values": {"log_moment_slope_with_log_volume": 2.57, "hydrostatic_bulk_modulus_GPa": 168}, "ground_state": {"method": "r²SCAN", "program": "dft", "energy_above_hull_meV_per_atom": 40, "magnetic_order": "antiferromagnetic", "kind_of_order_is_decided_in_this_method": false}, "notes_on_the_results": {"notes": ["With 2% less and more volume (steps of 0.02 in ln V), and the shape and atoms relaxed, in the same magnetic order, the pressure changes by +3.52 and −3.21 GPa, which is a bulk modulus of 168 GPa. Each 1% of volume changes a by 0.31% and c by 0.38%.", "The integral of the spin density's size, which is 0.27 μB per atom, changes by −5.32% when squeezed and by +4.98% when stretched, so d ln m/d ln V is 2.57.", "The remaining notes are on the crystal's structure and ground state.", "The magnetic order is undecided, since the lowest states are too close to rank with confidence."]}, "run_times": {"this_property": ["r²SCAN relaxation in a fixed cell, 7 runs (12 atoms, 576 k-points, spin-polarised): from 17 s (3 steps) to 37 s (4 steps) on 16 vCPUs (AMD EPYC), summing to 2.9 min."]}}